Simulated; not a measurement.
{"formula": "Y2Rh3PdGe4", "space_group": "P-4m2", "property": "optical response and colour of a metal", "method": {"name": "r²SCAN", "program": "dft", "known_error": "In our tests on 21 metals, its reflectance near 633 nm missed the measured one by 4 percentage points in the median, but by 19 to 28 in copper, TiN and AuAl₂, and in an earlier test by 38 in VN."}, "notes": ["The spectrum is that of independent particles, without local fields or spin–orbit coupling. The free electrons' damping isn't calculated, but taken as 0.1 eV. The transitions between bands are smeared by 0.1 eV, and their lifetimes, which would smooth peaks and dips, are left out.", "A reflectance is a flat surface's at normal incidence, and the colour is that of its mirror reflection in daylight. They and ε are means over polarisations. The film is free-standing and has that mean ε, and the sunlight is AM1.5G. The sphere is far smaller than the wavelength, and a value for a range is a mean over photon energy.", "The lowest plasmon is taken as the first energy at which ε₁ rises through zero with an ε₂ under 2, or under 5 if that zero is sharp. The strongest peak of energy loss can lie far higher. Over 8 eV ε₁ often grazes zero, so the plasmon can be many eV wide, and another zero could have counted. Its energy hasn't been tested against measurement."], "values": {"unscreened_plasma_energy_of_free_electrons_eV": 4.05, "least_unscreened_plasma_energy_over_polarisations_eV": 2.53, "polarisation_of_plasmon_and_onset": "across c", "lowest_plasmon_eV": 17.06, "interband_onset_eV": null, "reflectance_percent": {"450 nm": 43, "550 nm": 48, "633 nm": 55, "650 nm": 56}, "permittivity_at_633_nm": {"ε1": -4.4, "ε2": 13}, "interband_ε2": {"0.5 eV": 77, "0.75 eV": 59, "1 eV": 42, "1.25 eV": 27, "1.5 eV": 20, "2 eV": 12, "3 eV": 8.7, "5 eV": 7.2}, "plasmonic_quality_−ε1/ε2_at_633_nm": 0.35, "colour_CIELAB": {"L*": 75, "a*": 6, "b*": 8, "C*": 10}, "sunlight_absorbed_by_an_opaque_piece_percent": 40, "daylight_through_a_10_nm_film_percent": 38, "width_of_hyperbolic_range_eV": 0.0, "absorption_of_a_small_sphere_in_water_um2_per_um3": {"400 to 700 nm": 23, "700 to 1350 nm": 5.8}, "mean_interband_ε2_from_800_to_2500_nm": 43}, "structure": {"cell": {"a": 4.174, "c": 10.151}, "sites": [["Y", "2g", 0, 0.5, 0.2586], ["Rh", "1a", 0, 0, 0], ["Rh", "2g", 0, 0.5, 0.6273], ["Pd", "1b", 0.5, 0.5, 0], ["Ge", "1c", 0.5, 0.5, 0.5], ["Ge", "1d", 0, 0, 0.5], ["Ge", "2g", 0, 0.5, 0.8629]], "relaxed_in": "r²SCAN", "starting_structure": "a calculated one from the Alexandria database"}, "ground_state": {"method": "r²SCAN", "program": "dft", "energy_above_hull_meV_per_atom": 52, "magnetic_order": "none"}, "notes_on_the_results": {"notes": ["The free electrons' plasma energy is 4.05 eV (4.6 across c and 2.5 along c). The plasmon is given for light polarised across c, where the crystal conducts best. That polarisation's ε₁ first rises through zero at 2.96 eV, but with an ε₂ of 8.0 that is too damped to count as a plasmon. The lowest zero that is sharp, or has little loss, is the plasmon at 17.06 eV.", "For light polarised across c, the ε₂ of the transitions between bands is already over 1 at 0.3 eV, the lowest energy that is looked at, so no onset is given. A clear window, in which it stays under 1 just above the plasmon, is looked for only where the plasmon lies under 5 eV.", "At 633 nm, by axis, ε is −2.4 + 14i across c and −8.5 + 11i along c. Depending on the polarisation, it reflects 51% across c and 64% along c, a contrast of 13 points.", "The absorption of a small sphere of it in water has no strong, clear peak between 0.5 and 5 eV, but rises to 48 μm² per μm³ by 5 eV. The sphere's plasmon needs ε₁ near −3.5 and a small ε₂.", "From 5.05 eV to 6.15 eV, ε₁ is negative for one polarisation and positive for another, and that is the widest of several such stretches. But to count as hyperbolic it has to be larger in size than ε₂ in both, and no such range is 0.05 eV wide. Within that stretch it comes nearest at 5.80 eV, where ε is 2.6 + 7.7i across c and −1.0 + 6.8i along c."]}, "run_times": {"this_property": ["r²SCAN single point with independent-particle optics (10 atoms, 384 k-points, 192-point k-mesh for the optics, 160 bands, k·p interpolation between the k-points): 1.7 min on 4 vCPUs (AMD EPYC)."]}}